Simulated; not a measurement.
{"formula": "C16H13N3O5S", "space_group": "P-1", "property": "band gap", "method": {"name": "HSE06, without phonons or spin–orbit coupling, but for the values that name the coupling", "program": "dft", "known_error": ""}, "notes": ["Coordinates of k are in the reciprocal axes of the conventional cell."], "structure": {"cell": {"a": 5.82, "b": 7.24, "c": 17.636, "alpha": 78.03, "beta": 88.53, "gamma": 84.35}, "sites": [["C", "2i", 0.0109, 0.4071, 0.1867], ["C", "2i", 0.0213, 0.9079, 0.1399], ["C", "2i", 0.0773, 0.2543, 0.5022], ["C", "2i", 0.0731, 0.8345, 0.4439], ["C", "2i", 0.0779, 0.6128, 0.883], ["C", "2i", 0.1113, 0.643, 0.7444], ["C", "2i", 0.1504, 0.2123, 0.6597], ["C", "2i", 0.1654, 0.1823, 0.7445], ["C", "2i", 0.1603, 0.1335, 0.9015], ["C", "2i", 0.269, 0.3225, 0.5284], ["C", "2i", 0.2905, 0.6861, 0.8817], ["C", "2i", 0.3055, 0.3035, 0.6072], ["C", "2i", 0.3253, 0.7131, 0.7453], ["C", "2i", 0.3547, 0.1974, 0.8612], ["C", "2i", 0.3599, 0.2207, 0.7811], ["C", "2i", 0.4154, 0.7389, 0.8139], ["H", "2i", 0.015, 0.4267, 0.0632], ["H", "2i", 0.0436, 0.2692, 0.4412], ["H", "2i", 0.0383, 0.6271, 0.6906], ["H", "2i", 0.1427, 0.926, 0.3295], ["H", "2i", 0.1735, 0.9635, 0.1102], ["H", "2i", 0.1746, 0.4657, 0.1878], ["H", "2i", 0.15, 0.1168, 0.9639], ["H", "2i", 0.2258, 0.8932, 0.4585], ["H", "2i", 0.3895, 0.3899, 0.4863], ["H", "2i", 0.4501, 0.362, 0.628], ["H", "2i", 0.4229, 0.1998, 0.1854], ["H", "2i", 0.4981, 0.2313, 0.8921], ["H", "2i", 0.51, 0.2693, 0.7483], ["O", "2i", 0.2782, 0.6616, 0.0144], ["O", "2i", 0.3343, 0.8068, 0.5951], ["O", "2i", 0.3552, 0.4161, 0.3394], ["O", "2i", 0.375, 0.0827, 0.3316], ["O", "2i", 0.4276, 0.221, 0.0484], ["N", "2i", 0.0212, 0.8828, 0.2168], ["N", "2i", 0.0318, 0.853, 0.3683], ["N", "2i", 0.3871, 0.7104, 0.9539], ["S", "2i", 0.4961, 0.7601, 0.6593]], "relaxed_in": "r²SCAN+rVV10", "starting_structure": "a measured one from the Crystallography Open Database"}, "values": {"band_gap_eV": 3.2, "gap_type": "direct", "valence_top_at": "zone-boundary point k = (0.5, 0, 0.5)", "conduction_bottom_at": "zone-boundary point k = (0.5, 0, 0.5)", "least_direct_gap_eV": 3.2, "band_gap_with_spin_orbit_eV": 3.2}, "ground_state": {"method": "r²SCAN+rVV10", "program": "dft", "energy_above_hull_meV_per_atom": 313, "band_gap_eV": 2.37, "magnetic_order": "none"}, "notes_on_the_results": {"notes": ["The conduction bands are as low at the zone-boundary point k = (0.5, 0, 0), to within 0.01 eV.", "Spin–orbit coupling doesn't change the gap in r²SCAN on this structure, and so is taken not to change HSE06's.", "The remaining notes are on the crystal's structure and ground state.", "Its volume ends 7% smaller than in the measured structure from which it began. The calculation leaves out thermal and zero-point expansion."]}, "run_times": {"this_property": ["HSE06 single point with band energies (76 atoms, 12 k-points, bands at 6 k-points): 33 s on 32 vCPUs (Intel Xeon).", "r²SCAN single point, 2 runs (76 atoms): 25 s (16 k-points) and 37 s (60 k-points) on 16 vCPUs (Intel Xeon).", "r²SCAN single point with band energies, 2 runs (76 atoms, 16 k-points): 15 s (bands at 29 k-points) and 19 s (bands at 59 k-points) on 16 vCPUs (AMD EPYC).", "r²SCAN+SOC single point with band energies (76 atoms, 16 k-points, with a search for the band edges over many further k-points): 90 s on 16 vCPUs (Intel Xeon).", "Together these used 67 vCPU-minutes.", "Of these, the runs added for a study of the band edges with spin–orbit coupling (methods run: r²SCAN, r²SCAN+SOC) used 50 vCPU-minutes.", "A calculation may also rest on runs that weren't added for it."]}}